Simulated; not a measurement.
{"formula": "Tm2Co2Al", "space_group": "Immm", "property": "magnetic ground state among collinear orders", "method": {"name": "r²SCAN", "program": "our DFT code", "known_error": "On metals of V to Ni other than oxides and halides in our tests, it told rightly whether a magnet has a net moment or is an antiferromagnet in 82 of 96, made strong magnets' net moments 14% too large on average, and gave moments to 13 of 22 that have no magnetic order. Its competing phases and elements may have used one too. Put on one zero, their energies agreed within 0.13 meV per atom in nine of ten, but about one magnetic run in fifty ended in another state."}, "notes": ["The moments are spins alone, and a site's is that within a sphere whose radius is about 0.4 of its atom's shortest bond.", "Tm is calculated as trivalent, with its 4f electrons held in the core, so their moment and levels are left out. Its PAW file is pslibrary's, regenerated with an added f projector that was set by agreement with VASP.", "r²SCAN puts the magnetic metals Cr, Fe and Co too low in energy beside many of their compounds, so one that has been made can seem unstable, most of all where that element is among its competing phases.", "r²SCAN can give a metal moments that are too large, or that the real one lacks, and can choose the wrong order."], "caution": "Some of these results are doubtful; see the notes after them.", "values": {"magnetic_order_without_4f_moments": "antiferromagnetic", "kind_of_order_is_decided_in_this_method": true, "net_moment_without_4f_moments_μB_per_formula_unit": 0.0, "site_moments_without_4f_moments_μB": {"Co": [1.07, -1.07]}, "list_of_orders": [{"order": "the ground state's order (spins opposed in all of the Co–Co pairs at 3.02 Å, all at 4.08 Å and half at 4.57 Å)", "energy_meV_per_magnetic_atom": -12.6}, {"order": "spins opposed in all of the Co–Co pairs at 3.02 Å, none at 4.08 Å and half at 4.57 Å (0.9 μB on Co)", "energy_meV_per_magnetic_atom": -7.0}, {"order": "spins opposed in none of the Co–Co pairs at 3.02 Å, none at 4.08 Å and all at 4.57 Å (0.9 μB on Co)", "energy_meV_per_magnetic_atom": -6.9}, {"order": "parallel spins (0.8 μB on Co)", "energy_meV_per_magnetic_atom": 0}]}, "structure": {"cell": {"a": 4.074, "b": 5.288, "c": 8.264}, "sites": [["Tm", "4i", 0, 0, 0.2944], ["Co", "4g", 0, 0.2854, 0], ["Al", "2b", 0, 0.5, 0.5]], "relaxed_in": "r²SCAN", "starting_structure": "a calculated one from the Open Quantum Materials Database"}, "ground_state": {"method": "r²SCAN", "program": "our DFT code", "energy_above_hull_meV_per_atom": 5}, "notes_on_the_results": {"notes": ["By their coarse meshes of k-points, the list's energies can be several meV off.", "Spins are parallel out to 2.27 Å, and opposed in all of the Co–Co pairs at 3.02 Å and in all at 4.07 Å. The spins form (110) layers 1.4 to 1.8 Å apart, two up and two down.", "This is the lowest state found from 11 collinear starts. The list's distances and energies, per Co, are from rougher runs with fewer k-points, on the structure relaxed from parallel spins. With the two compared states relaxed and with the full k-points, this state lies 14.6 meV per Co below parallel spins. The list leaves out further states, from +16.5 up."]}}